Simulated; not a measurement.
{"formula": "K2PbSnSb2", "space_group": "P3m1", "property": "Mössbauer parameters", "of": {"nucleus": "121Sb"}, "method": {"name": "r²SCAN+rVV10", "program": "dft", "known_error": "In our tests its isomer shifts missed 16 measured ones by 0.5 mm/s on average, and its quadrupole couplings missed 83 measured ones of various elements, three of them Sb's, by 10% in the median."}, "notes": ["The parameters are for atoms at rest. Velocities are for the γ ray of 37.13 keV. The coupling is eQVzz, for the ground level's tabulated quadrupole moment Q of −543 mb (Stone, IAEA, INDC(NDS)-0833, 2021). A site's number counts its element's sites in the structure's order.", "The isomer shift is against InSb, from the density at the nucleus by a straight line that is fitted to the measured shifts of 16 sites. In our tests that line put InSb itself at +0.47 mm/s, and not at zero. How well it ranks similar crystals hasn't been tested.", "Spin–orbit coupling is left out, which can move the gradients at and beside Pb, Sn and Sb. In our tests it moved some heavy elements' by next to nothing, and Bi's in Bi₂Se₃ by over half.", "The remaining notes are on the crystal's structure and ground state.", "Without spin–orbit coupling, the gap in r²SCAN+rVV10 of a compound of Pb, Bi or Po can be far wider than the real one, as it is in PbTe and Bi₂Te₃."], "structure": {"cell": {"a": 5.586, "c": 7.232}, "sites": [["K", "1a", 0, 0, 0], ["K", "1a", 0, 0, 0.4946], ["Pb", "1b", "1/3", "2/3", 0.7117], ["Sn", "1c", "2/3", "1/3", 0.2102], ["Sb", "1b", "1/3", "2/3", 0.2707], ["Sb", "1c", "2/3", "1/3", 0.7869]], "relaxed_in": "r²SCAN+rVV10", "starting_structure": "a calculated one from the Open Quantum Materials Database"}, "values": {"sites": {"Sb1": {"isomer_shift_mm_per_s": -1.62, "quadrupole_coupling_mm_per_s": 1.35, "Vzz_1e21_V_per_m2": -3.09, "asymmetry": 0, "Vzz_axis": "along c (towards a neighbouring Pb)"}, "Sb2": {"isomer_shift_mm_per_s": -1.15, "quadrupole_coupling_mm_per_s": -2.0, "Vzz_1e21_V_per_m2": 4.55, "asymmetry": 0, "Vzz_axis": "along c (towards a neighbouring Sn)"}}, "mean_isomer_shift_mm_per_s": -1.38}, "ground_state": {"method": "r²SCAN+rVV10", "program": "dft", "energy_above_hull_meV_per_atom": 93, "magnetic_order": "none"}, "notes_on_the_results": {"notes": ["By Löwdin's projections, Sb1's valence shell holds 1.76 s and 3.66 p electrons, of which the p orbital along the axis of Vzz holds 1.23 electrons, and the two across it 1.22 each on average; Sb2's valence shell holds 1.72 s and 3.70 p electrons, of which the p orbital along the axis of Vzz holds 1.19 electrons, and the two across it 1.26 each on average. These counts move charge from anions to cations, so they compare only between sites with like neighbours, and to about 0.03 electron. In our tests an imbalance of under 0.2 electron followed the gradient poorly. In a few test crystals an s electron was worth about −19 mm/s of shift, and a p electron +1.", "The remaining notes are on the crystal's structure and ground state.", "Spin–orbit coupling takes the ground state's density of states at the Fermi level from 0.00 to 0.13 per eV per atom."]}, "run_times": {"this_property": ["r²SCAN+rVV10 single point with electric field gradients (6 atoms, 240 k-points): 19 s on 4 vCPUs (Intel Xeon).", "r²SCAN+rVV10 single point (6 atoms, 240 k-points): 23 s on 4 vCPUs (Intel Xeon).", "Together these used 2.8 vCPU-minutes."]}}